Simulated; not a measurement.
{"formula": "La11Cu4Al9", "space_group": "Cmmm", "property": "plasma frequency and Fermi velocity", "method": {"name": "r²SCAN", "program": "The DFT code and BoltzTraP2 26.3.1", "known_error": "In our tests on 28 metals, its plasma frequencies missed the measured ones by 13% in the median and were mostly too high, most of all in the magnets Fe and FeSn, at 1.7 and 2.6 times the measured."}, "notes": ["BoltzTraP2 interpolated the bands from 1054 irreducible k-points. The sums over the Fermi surface are at 300 K, without spin–orbit coupling. The plasma frequency is Drude's, unscreened. All electrons are taken to have one mean free path λ, which isn't calculated. Correlations that make electrons heavier are left out."], "values": {"plasma_frequency_eV": 2.24, "rms_fermi_velocity_1e5_m_per_s": 2.88, "resistivity_times_mean_free_path_1e-16_ohm_m2": 30.8, "lowest_plasma_frequency_eV": 1.63, "highest_plasma_frequency_eV": 3.07, "resistivity_times_mean_free_path_along_best_axis_1e-16_ohm_m2": 16.7, "resistivity_times_mean_free_path_along_worst_axis_1e-16_ohm_m2": 59.8}, "structure": {"cell": {"a": 14.54, "b": 21.867, "c": 3.829}, "sites": [["La", "2a", 0, 0, 0], ["La", "4g", 0.3093, 0, 0], ["La", "4i", 0, 0.1629, 0], ["La", "4i", 0, 0.3735, 0], ["La", "8p", 0.2335, 0.1779, 0], ["Cu", "8q", 0.1576, 0.3968, 0.5], ["Al", "2c", 0.5, 0, 0.5], ["Al", "8q", 0.0979, 0.2709, 0.5], ["Al", "8q", 0.1543, 0.0683, 0.5]], "relaxed_in": "r²SCAN", "starting_structure": "a calculated one from the Alexandria database"}, "ground_state": {"method": "r²SCAN", "program": "dft", "energy_above_hull_meV_per_atom": 48, "magnetic_order": "none"}, "notes_on_the_results": {"notes": ["The plasma frequency is 3.07 eV along c, 1.72 along a and 1.63 along b, with a root mean square of 2.24. On their own k-mesh, these sums have 0.58 states per eV and atom at the Fermi level.", "The resistivity times λ is 16.7 × 10⁻¹⁶ Ω m² along c, 47.8 along a and 59.8 along b, with a harmonic mean of 30.8."]}, "run_times": {"this_property": ["r²SCAN single point with band energies, 10 runs (24 atoms, 90 k-points): from 31 s (bands at 33 k-points) to 2.0 min (bands at 527 k-points) on 16 vCPUs, summing to 13 min.", "BoltzTraP2, band interpolation and Boltzmann transport, 5 runs (24 atoms, 15 bands): from 5 s (33 irreducible k-points) to 15 s (1,054 irreducible k-points) on 4 vCPUs (Intel Xeon), summing to 37 s.", "Together these used 3.4 vCPU-hours."]}}